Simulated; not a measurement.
{"formula": "La2Cu4Ga3Si", "space_group": "P-4m2", "property": "Bader charges", "method": {"name": "r²SCAN, with Bader's analysis of the density", "program": "our DFT code", "known_error": "In our tests on over 100 crystals, our DFT code's and VASP's mean charges of an element differed by 0.01 e in the median, and by about 0.3 e at most, in perchlorates, where our DFT code's match a calculation with all the electrons."}, "notes": ["Sites are numbered by element in the order of the structure's list, and are given only where an element's atoms differ by 0.05 e or more.", "A Bader charge is not an oxidation state: in a salt it's usually smaller, and in an alloy it also counts how the atoms share the space.", "Our own script averages the atoms' charges, and gives any maximum of the density on a bond between two like atoms of a non-metal or metalloid to those atoms.", "Electrons between the atoms, as in an electride, count as an atom's unless the density has a maximum there."], "structure": {"cell": {"a": 4.249, "c": 9.973}, "sites": [["La", "2g", 0, 0.5, 0.2504], ["Cu", "1a", 0, 0, 0], ["Cu", "1b", 0.5, 0.5, 0], ["Cu", "2g", 0, 0.5, 0.6232], ["Ga", "1c", 0.5, 0.5, 0.5], ["Ga", "2g", 0, 0.5, 0.8739], ["Si", "1d", 0, 0, 0.5]], "relaxed_in": "r²SCAN", "starting_structure": "a calculated one from the Alexandria database"}, "values": {"mean_charges_e": {"La": 1.53, "Cu": -0.49, "Ga": -0.23, "Si": -0.38}, "charges_of_unlike_sites_e": {"Cu1": -0.44, "Cu2": -0.43, "Cu3": -0.55, "Ga1": -0.07, "Ga2": -0.31}, "mean_basin_volumes_Å3": {"La": 21.6, "Cu": 16.2, "Ga": 17.8, "Si": 18.7}}, "ground_state": {"method": "r²SCAN", "program": "our DFT code", "energy_above_hull_meV_per_atom": 50, "magnetic_order": "none"}, "run_times": {"this_property": ["Our DFT code, r²SCAN single point with Bader charges (10 atoms, 486 k-points): 40 s on 4 vCPUs (AMD EPYC)."]}}